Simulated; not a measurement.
{"formula": "CaCo12B6", "space_group": "R-3m", "property": "orbital make-up of the electronic states", "method": {"name": "r²SCAN, with Löwdin's projections of the states", "program": "our DFT code", "known_error": "In our tests on 61 crystals, our DFT code and VASP agreed within 0.05 eV on a centre and 1 point on a share nine times in ten, but another choice of orbitals often changes a share by 10 to 60% of itself, and typically moves a centre by 0.1 eV, or by 0.3 for an early metal's d and 0.7 for a metal's p."}, "notes": ["Our DFT code projects the states on free atoms' orbitals, made orthogonal by Löwdin's method, and our own script averages over energy, so counts and shares are approximate.", "A shell's centre is the mean energy of the middle 80% of its filled states, over all its element's atoms, and its marks are the means around their 10% and 90% points. Its count includes its share of the bonds, so a formally empty shell has one too.", "Energies are from the Fermi level, and states are counted down to −12 eV, or −17 for B 2p. A shell may have gaps between its marks, so its centre is a mean and needn't be a level. Weight in a distant band can pull a mark far out, and the centre too.", "Densities of states are of both spins, and are converged to about 5%, except beside narrow peaks and in dips. Those at the Fermi level are averaged over about 0.1 eV, so beside a steep edge they take in its tail.", "The rest of the states lies in shells that aren't named, such as most elements' outer s, or in no orbital, as between the atoms. Most metals' empty p shells aren't projected on, so their neighbours' counts and shares take in part of that weight.", "The empty d shell of Ca is projected on for the shares, and not for the counts.", "The d shell of Ca is wide enough to take in part of the neighbours' states, so its weight at the Fermi level can be too high.", "The remaining notes are on the crystal's structure and ground state.", "r²SCAN puts the magnetic metals Cr, Fe and Co too low in energy beside many of their compounds, so one that has been made can seem unstable, most of all where that element is among its competing phases.", "r²SCAN can give a metal moments that are too large, or that the real one lacks, and can choose the wrong order."], "caution": "The crystal's structure or ground state is in some doubt; see the notes after the results.", "structure": {"cell": {"a": 9.36, "c": 7.39}, "sites": [["Ca", "3a", 0, 0, 0], ["Co", "18g", 0.3679, 0, 0.5], ["Co", "18h", 0.0914, 0.9086, 0.3694], ["B", "18h", 0.1487, 0.8513, 0.6202]], "relaxed_in": "r²SCAN", "starting_structure": "a calculated one from the Open Quantum Materials Database"}, "values": {"filled_shells": {"Co 3d": {"electrons_per_atom": 7.8, "centre_eV": -2.29, "lower_mark_eV": -4.8, "upper_mark_eV": -0.5}, "B 2p": {"electrons_per_atom": 2.7, "centre_eV": -4.32, "lower_mark_eV": -6.8, "upper_mark_eV": -1.9}}, "states_at_the_fermi_level_per_eV_per_atom": 0.55, "mean_states_per_eV_per_atom_in_ranges_from_the_fermi_level": {"−1.5 to 0 eV": 1.24, "−0.3 to 0 eV": 0.87, "0 to 0.3 eV": 0.52, "0 to 1.5 eV": 0.58}, "shares_at_the_fermi_level_percent": {"Co 3d": 82, "B 2p": 9, "Ca 3d": 1, "the rest": 8}, "states_at_the_fermi_level_per_eV_per_atom_of_its_element": {"Ca 3d": 0.13, "Co 3d": 0.71, "B 2p": 0.15}}, "ground_state": {"method": "r²SCAN", "program": "our DFT code", "energy_above_hull_meV_per_atom": 33, "magnetic_order": "ferromagnetic", "kind_of_order_is_decided_in_this_method": false}, "notes_on_the_results": {"notes": ["Within 1.5 eV of the Fermi level the density of states, per eV and atom and averaged over about 0.1 eV, is highest (1.50) at −1.40 eV. Within 1.5 eV of the Fermi level it is lowest (0.44) at +0.40 eV.", "The remaining notes are on the crystal's structure and ground state.", "The magnetic order is undecided, since the lowest states are too close to rank with confidence."]}, "run_times": {"this_property": ["Our DFT code, r²SCAN single point with density of states, 2 runs (19 atoms, 7×7×7 k-mesh, 12×12×12 k-mesh for the density of states, spin-polarised): 83 to 93 s each on 16 vCPUs (AMD EPYC).", "Of these, the runs added for the analysis of the shells (methods run: r²SCAN) used 25 vCPU-minutes.", "Of these, the runs added for the analysis of the Fermi level (methods run: r²SCAN) used 22 vCPU-minutes.", "A calculation may also rest on runs that weren't added for it."]}}